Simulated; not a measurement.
{"series": "Guests making the same hops into vacancies of amorphous Ta₄₀W₃₅Si₂₅, in which only the guest changes", "guest": "P", "host": "amorphous Ta₄₀W₃₅Si₂₅", "what": "One P atom on a site of Ta or W, hopping into a vacancy of that site's element beside it. A real glass needn't diffuse by vacancies, which can close up, above all when it's warm.", "method": "Plane-wave PAW DFT in our DFT code, in neutral cells at the host's own lattice, with a Gaussian smearing of 0.1 eV and no vibrational terms. r²SCAN relaxed the atoms to about 0.025 eV/Å, and ran climbing-image elastic bands to 0.06, at the one k-point (¼, ¼, ¼) and without the program's default test that a top has only one unstable direction. Its energies are single points with a search for lower electronic states, on a shifted 2×2×2 mesh, with a smooth cutoff centred on 510 eV, and are extrapolated to no smearing. PBEsol and RPBE have the same structures, scaled to the host's volume in that functional, with no relaxation or search of their own, so a very low barrier can come out negative. They start from r²SCAN's state, or for a foreign guest from V to Ni afresh, with a moment on it.", "search": "The learned potential PET-MAD-S 1.6 tried 24 random vacancies, each with up to three of its nearest like atoms. 22 stayed open at both ends of a hop with a barrier, and each took its easiest such hop. r²SCAN ran 12 of them for the host's own atom, and these are among those that it confirmed. So they aren't a fair sample of all its sites, and probably favour that atom over a guest. A guest starts from that atom's band. The potential also relaxed three bowed paths for it, and r²SCAN ran the lowest that went another way, if that was about as low. Other neighbours' hops, and the vacancy's way back round the guest, weren't tried.", "definitions": "The substitution energy is that of exchanging a host atom for the guest, with both elements as reservoirs. It and the binding count from any lower state to which the host relaxed once its atom was put back (host_settled_by_eV). A vacancy's formation energy is against its own element too. The binding is positive where the guest makes the vacancy cheaper to form. The barrier is the path's top over its start. The activation over the host's own atom is the guest's barrier, less that atom's on the same hop and less the binding. An element's reference is its crystal, relaxed in each functional: black P, which swells by over 30% in RPBE; body-centred cubic Ta; body-centred cubic W. A rate is (kT/h) exp(−barrier/kT), with that prefactor assumed, for a guest that is already at the start. It ignores the hop back, and so is no rate of diffusion. Neighbours lie within 0.45 Å of the sum of the two covalent radii. Charges and volumes are Bader's, and are null where the program warned of unstable basins at or beside the guest, and for Be, whose charges proved erratic. Moments are Hirshfeld's, and in a host that is otherwise no magnet a small one on the cell alone may be an artefact. atoms_near lists those within 3.6 Å of the guest, by their x, y and z from it in Å. band is at the one k-point, and gives each image's distance of the guest from its start in Å, and its energy in eV. Of the other bands, an unfinished one was usually stopped as too high, so its top is no saddle, and one to no well ends under 0.05 eV below its top. band's_warnings are the program's own codes. estimated_change_at_a_relaxed_volume_eV comes from the pressures and the bulk modulus, and isn't included in any value.", "lab_check": "This sort of host hasn't been checked. In metallic glasses, changes between guests in the main method's mean activation over the host's own atom missed those in measured activation energies of diffusion by 105% of their size.", "known_errors": "Sites differ, and one guest's barriers in one host scatter by a median 60% of their mean. A missed path leaves a barrier too high. Twice as many bowed paths from another seed moved 48 barriers by a mean of 0.000 eV (0.0% of their mean size). Going from the one k-point to the mesh moved 1309 barriers of voids and vacancies by a mean of 0.05 eV (5% of their mean size), and a 3×3×3 mesh then moved 16 voids' barriers by a mean of 0.02 eV (1% of their mean size). VASP's r²SCAN, on the same structures, differed from 23 barriers by a mean of 0.005 eV (0.5% of their mean size). The test of a top's order left 13 voids' barriers unchanged, 12 of them in metallic glasses. Three more, in trial cells of nitrides, gave no comparison, as the repeat found a lower start. No larger cell was tried.", "the_host": {"cells": "3 periodic cells with no surface, chosen from four or five for a low energy and no strong Bragg peak, though so small a cell can be partly ordered or demixed. Learned potentials quenched them from the melt (NEP89, under 1 GPa, at about 4 and 60 K/ps). The learned PET-MAD-S 1.6 annealed each briefly and kept whichever of 570 or more local disturbances, swaps of unlike atoms among them, lowered it, and r²SCAN relaxed it to about zero stress. Such a glass can still settle further, and a deposited film can be more porous, less pure or crystalline.", "atoms_in_a_cell": {"Si": 25, "Ta": 40, "W": 35}, "in_r²SCAN_without_spin": {"density_g_cm3": 14.7, "one_cell's_rough_bulk_modulus_GPa": 240, "states_at_the_Fermi_level_per_eV_and_atom": 0.52, "mean_Bader_charges_e": {"Si": -0.92, "Ta": 0.78, "W": -0.23}}}, "over_the_hops": {"on_Ta_sites": {"substitution_energy_eV": {"count": 2, "mean": {"r²SCAN": 1.17, "PBEsol": 0.82, "RPBE": 1.06}, "r²SCAN's_range": [0.68, 1.67], "r²SCAN's_standard_error": 0.49, "methods'_agreement_beyond_0.05_eV": {"on_each_member's_sign": {"agree": 2, "disagree": 0}, "on_each_pair's_order": {"agree": 1, "disagree": 0}}}, "binding_to_the_vacancy_eV": {"count": 1, "mean": {"r²SCAN": 0.34, "PBEsol": 0.21, "RPBE": 0.28}, "methods'_agreement_beyond_0.05_eV": {"on_each_member's_sign": {"agree": 1, "disagree": 0}}}, "barrier_eV": {"count": 1, "mean": {"r²SCAN": 0.34, "PBEsol": 0.26, "RPBE": 0.28}, "methods'_agreement_beyond_0.05_eV": {"on_each_member's_sign": {"agree": 1, "disagree": 0}}}, "activation_over_the_host's_own_atom_eV": {"count": 1, "mean": {"r²SCAN": -0.47, "PBEsol": -0.36, "RPBE": -0.42}, "methods'_agreement_beyond_0.05_eV": {"on_each_member's_sign": {"agree": 1, "disagree": 0}}}}, "on_W_sites": {"substitution_energy_eV": {"count": 2, "mean": {"r²SCAN": -0.45, "PBEsol": -0.65, "RPBE": -0.39}, "r²SCAN's_range": [-0.64, -0.25], "r²SCAN's_standard_error": 0.19, "methods'_agreement_beyond_0.05_eV": {"on_each_member's_sign": {"agree": 2, "disagree": 0}, "on_each_pair's_order": {"agree": 1, "disagree": 0}}}, "binding_to_the_vacancy_eV": {"count": 1, "mean": {"r²SCAN": 0.55, "PBEsol": 0.57, "RPBE": 0.52}, "methods'_agreement_beyond_0.05_eV": {"on_each_member's_sign": {"agree": 1, "disagree": 0}}}, "barrier_eV": {"count": 2, "mean": {"r²SCAN": 0.85, "PBEsol": 0.84, "RPBE": 0.77}, "r²SCAN's_range": [0.1, 1.6], "r²SCAN's_standard_error": 0.75, "methods'_agreement_beyond_0.05_eV": {"on_each_member's_sign": {"agree": 1, "disagree": 0, "too_close_to_tell": 1}, "on_each_pair's_order": {"agree": 1, "disagree": 0}}}, "activation_over_the_host's_own_atom_eV": {"count": 1, "mean": {"r²SCAN": -1.73, "PBEsol": -1.6, "RPBE": -1.66}, "methods'_agreement_beyond_0.05_eV": {"on_each_member's_sign": {"agree": 1, "disagree": 0}}}}}, "hops": [{"hop": 1, "cell": 1, "between_sites_of": "Ta", "doubts": ["Some of these results are doubtful; see the notes after them."], "barrier_eV": {"r²SCAN": 0.34, "PBEsol": 0.26, "RPBE": 0.28}, "end_over_start_eV": {"r²SCAN": -0.52, "PBEsol": -0.49, "RPBE": -0.5}, "substitution_energy_eV": {"r²SCAN": 0.68, "PBEsol": 0.34, "RPBE": 0.62}, "binding_to_the_vacancy_eV": {"r²SCAN": 0.34, "PBEsol": 0.21, "RPBE": 0.28}, "activation_over_the_host's_own_atom_eV": {"r²SCAN": -0.47, "PBEsol": -0.36, "RPBE": -0.42}, "barrier_of_the_host's_own_atom_eV": {"r²SCAN": 0.47, "PBEsol": 0.41, "RPBE": 0.42}, "vacancy's_formation_energy_with_no_guest_eV": {"r²SCAN": 3.08, "PBEsol": 3.1, "RPBE": 2.87}, "log10_of_the_hop's_rate_per_s": {"100 °C": {"r²SCAN": 8.2, "PBEsol": 9.4, "RPBE": 9.2, "spread": 1.2}, "400 °C": {"r²SCAN": 10.6, "PBEsol": 11.2, "RPBE": 11.1, "spread": 0.6}}, "in_r²SCAN": {"with_no_vacancy": {"distance_from_the_site_Å": 0.6, "neighbours": {"Ta": {"count": 5, "shortest_Å": 2.52, "mean_Å": 2.85}, "W": {"count": 3, "shortest_Å": 2.58, "mean_Å": 2.7}}, "charge_e": -1.05, "volume_Å³": 17.1, "moment_μB": 0.0}, "at_the_start": {"neighbours": {"Si": {"count": 1, "shortest_Å": 2.48, "mean_Å": 2.48}, "Ta": {"count": 3, "shortest_Å": 2.75, "mean_Å": 2.83}, "W": {"count": 2, "shortest_Å": 2.43, "mean_Å": 2.46}}, "charge_e": -0.98, "volume_Å³": 19.3, "moment_μB": 0.0, "atoms_near": "W -2.43 0.03 -0.16; Si -1.02 0.88 -2.09; W 1.43 1.32 -1.56; Si -1.36 0.93 2.09; Ta -1.40 -1.98 1.30; Ta -0.82 2.72 -0.06; Ta 1.88 -2.13 0.61; Si 3.02 0.36 0.22; W 1.95 2.47 0.83; Si -0.08 -3.46 -0.51; Si 0.70 -1.68 3.01"}, "at_the_top": {"neighbours": {"Si": {"count": 1, "shortest_Å": 2.6, "mean_Å": 2.6}, "Ta": {"count": 2, "shortest_Å": 2.62, "mean_Å": 2.62}, "W": {"count": 2, "shortest_Å": 2.47, "mean_Å": 2.58}}, "charge_e": -0.85, "volume_Å³": 19.6, "moment_μB": 0.0, "atoms_near": "W -2.32 0.78 0.30; Si -1.00 1.74 -1.66; Ta -1.38 -1.28 1.81; Ta 1.93 -1.42 1.07; W 1.44 1.99 -1.09; Si -0.03 -2.76 -0.06; Si -1.32 1.62 2.52; Ta -2.34 -2.05 -1.04; Si 3.03 1.07 0.70"}, "moving_most_across_the_top": "the guest", "at_the_end": {"neighbours": {"Ta": {"count": 2, "shortest_Å": 2.58, "mean_Å": 2.65}, "W": {"count": 4, "shortest_Å": 2.51, "mean_Å": 2.53}}, "charge_e": -1.08, "volume_Å³": 18.1, "moment_μB": 0.0}, "jump_Å": 2.73, "neighbours_left_behind": 5, "other_atoms_that_moved_over_1_Å": [], "band": [[0.0, 0.0], [0.8, 0.34], [1.6, -0.04], [2.0, -0.1], [2.1, -0.16], [2.5, -0.37], [2.7, -0.55]], "other_bands'_tops_eV": ["0.34"], "moved_with_spin": false, "rise_in_the_cell's_pressure_from_start_to_top_GPa": -0.05, "estimated_change_at_a_relaxed_volume_eV": {"barrier": 0.0}}, "notes_on_the_results": {"doubts": ["At the end, the guest lies over 1 Å from its place in the hop of the host's own atom."]}}, {"hop": 2, "cell": 1, "between_sites_of": "W", "no_binding": "Beside the vacancy the guest led to an arrangement that is lower for the host's own atom too, and that gain would count as binding.", "doubts": ["At the start, the guest lies over 1 Å from its place in the hop of the host's own atom."], "barrier_eV": {"r²SCAN": 0.1, "PBEsol": -0.02, "RPBE": 0.08}, "end_over_start_eV": {"r²SCAN": -0.94, "PBEsol": -1.06, "RPBE": -0.83}, "substitution_energy_eV": {"r²SCAN": -0.64, "PBEsol": -0.82, "RPBE": -0.62}, "barrier_of_the_host's_own_atom_eV": {"r²SCAN": 0.33, "PBEsol": 0.24, "RPBE": 0.26}, "vacancy's_formation_energy_with_no_guest_eV": {"r²SCAN": 2.27, "PBEsol": 2.39, "RPBE": 2.11}, "log10_of_the_hop's_rate_per_s": {"100 °C": {"r²SCAN": 11.6, "PBEsol": 12.9, "RPBE": 11.8, "spread": 1.3}, "400 °C": {"r²SCAN": 12.4, "PBEsol": 13.1, "RPBE": 12.5, "spread": 0.7}}, "in_r²SCAN": {"with_no_vacancy": {"distance_from_the_site_Å": 0.8, "neighbours": {"Si": {"count": 1, "shortest_Å": 2.37, "mean_Å": 2.37}, "Ta": {"count": 3, "shortest_Å": 2.42, "mean_Å": 2.45}, "W": {"count": 2, "shortest_Å": 2.42, "mean_Å": 2.53}}, "charge_e": -1.32, "volume_Å³": 16.9, "moment_μB": 0.0}, "at_the_start": {"neighbours": {"Ta": {"count": 4, "shortest_Å": 2.35, "mean_Å": 2.65}, "W": {"count": 1, "shortest_Å": 2.44, "mean_Å": 2.44}}, "charge_e": -1.14, "volume_Å³": 19.5, "moment_μB": 0.0, "atoms_near": "Ta 1.02 1.31 1.67; Ta -1.58 -1.66 -0.73; W 0.24 -1.36 2.01; Ta -2.02 0.44 1.66; Si -0.88 1.39 -2.10; Si 0.46 -3.08 -0.13; Ta 0.33 -1.08 -2.98; Si 1.27 3.08 -0.45; Si -2.64 2.42 0.01"}, "at_the_top": {"neighbours": {"Si": {"count": 1, "shortest_Å": 2.6, "mean_Å": 2.6}, "Ta": {"count": 4, "shortest_Å": 2.41, "mean_Å": 2.71}, "W": {"count": 1, "shortest_Å": 2.51, "mean_Å": 2.51}}, "charge_e": -1.06, "volume_Å³": 19.5, "moment_μB": 0.0, "atoms_near": "Ta 0.58 1.41 1.87; Ta -1.94 -1.50 -0.48; W -0.21 -1.23 2.18; Si -1.34 1.40 -1.73; Ta -0.07 -0.97 -2.70; Si 0.04 -3.02 0.13; Ta -2.37 0.48 1.91; W 2.91 1.62 0.37; Si 0.88 3.25 -0.18"}, "moving_most_across_the_top": "the guest", "at_the_end": {"neighbours": {"Ta": {"count": 4, "shortest_Å": 2.62, "mean_Å": 2.75}, "W": {"count": 3, "shortest_Å": 2.5, "mean_Å": 2.68}}, "charge_e": -1.16, "volume_Å³": 18.8, "moment_μB": 0.0}, "jump_Å": 1.91, "neighbours_left_behind": 2, "other_atoms_that_moved_over_1_Å": [], "band": [[0.0, 0.0], [0.5, 0.08], [0.8, -0.01], [1.1, -0.24], [1.4, -0.53], [1.6, -0.7], [1.8, -0.86], [1.9, -0.92]], "other_bands'_tops_eV": ["0.08"], "moved_with_spin": false, "rise_in_the_cell's_pressure_from_start_to_top_GPa": -0.5, "estimated_change_at_a_relaxed_volume_eV": {"barrier": -0.02}}}, {"hop": 3, "cell": 2, "between_sites_of": "W", "barrier_eV": {"r²SCAN": 1.6, "PBEsol": 1.71, "RPBE": 1.45}, "end_over_start_eV": {"r²SCAN": 0.32, "PBEsol": 0.52, "RPBE": 0.31}, "substitution_energy_eV": {"r²SCAN": -0.25, "PBEsol": -0.48, "RPBE": -0.15}, "binding_to_the_vacancy_eV": {"r²SCAN": 0.55, "PBEsol": 0.57, "RPBE": 0.52}, "activation_over_the_host's_own_atom_eV": {"r²SCAN": -1.73, "PBEsol": -1.6, "RPBE": -1.66}, "barrier_of_the_host's_own_atom_eV": {"r²SCAN": 2.77, "PBEsol": 2.74, "RPBE": 2.59}, "vacancy's_formation_energy_with_no_guest_eV": {"r²SCAN": 1.08, "PBEsol": 1.14, "RPBE": 1.03}, "log10_of_the_hop's_rate_per_s": {"100 °C": {"r²SCAN": -8.7, "PBEsol": -10.2, "RPBE": -6.7, "spread": 3.5}, "400 °C": {"r²SCAN": 1.2, "PBEsol": 0.4, "RPBE": 2.3, "spread": 1.9}}, "in_r²SCAN": {"with_no_vacancy": {"distance_from_the_site_Å": 0.4, "neighbours": {"Si": {"count": 1, "shortest_Å": 2.54, "mean_Å": 2.54}, "Ta": {"count": 4, "shortest_Å": 2.59, "mean_Å": 2.69}, "W": {"count": 4, "shortest_Å": 2.51, "mean_Å": 2.73}}, "charge_e": -1.19, "volume_Å³": 17.0, "moment_μB": 0.0}, "at_the_start": {"neighbours": {"Si": {"count": 1, "shortest_Å": 2.56, "mean_Å": 2.56}, "Ta": {"count": 6, "shortest_Å": 2.59, "mean_Å": 2.84}, "W": {"count": 3, "shortest_Å": 2.51, "mean_Å": 2.62}}, "charge_e": -1.28, "volume_Å³": 17.5, "moment_μB": 0.0, "atoms_near": "W 1.91 0.60 1.50; Si -0.60 -2.49 -0.18; Ta -1.46 0.09 -2.13; W -1.71 1.98 0.24; Ta -2.31 -0.91 0.96; W -0.52 0.93 2.50; Ta 0.68 2.47 -1.32; Ta 2.08 -1.98 0.24; Ta 0.12 -1.90 2.31; Ta 1.38 -0.22 -2.72; Si 2.95 0.44 -0.84; Si 0.65 3.10 1.17"}, "at_the_top": {"neighbours": {"Si": {"count": 1, "shortest_Å": 2.34, "mean_Å": 2.34}, "Ta": {"count": 3, "shortest_Å": 2.41, "mean_Å": 2.44}}, "charge_e": -1.2, "volume_Å³": 19.3, "moment_μB": 0.0, "atoms_near": "Si -1.18 -1.62 1.20; Ta 1.05 1.04 -1.90; Ta -1.94 1.12 -0.98; Ta 1.57 -1.15 1.51; Si 2.32 1.35 0.33; W 1.72 -1.79 -1.99; W 1.28 1.47 2.70; Ta 0.10 3.44 -0.25; Ta -0.18 -3.44 -0.55"}, "moving_most_across_the_top": "the guest", "at_the_end": {"neighbours": {"Si": {"count": 1, "shortest_Å": 2.31, "mean_Å": 2.31}, "Ta": {"count": 6, "shortest_Å": 2.45, "mean_Å": 2.76}, "W": {"count": 1, "shortest_Å": 2.53, "mean_Å": 2.53}}, "charge_e": -1.46, "volume_Å³": 18.7, "moment_μB": 0.0}, "jump_Å": 2.63, "neighbours_left_behind": 6, "other_atoms_that_moved_over_1_Å": [], "band": [[0.0, 0.0], [0.0, 0.05], [0.3, 0.11], [0.6, 0.19], [0.8, 0.48], [1.2, 1.21], [1.6, 1.54], [2.0, 1.19], [2.5, 0.46], [2.6, 0.3]], "moved_with_spin": false, "rise_in_the_cell's_pressure_from_start_to_top_GPa": 0.94, "estimated_change_at_a_relaxed_volume_eV": {"barrier": 0.08}}}, {"hop": 4, "cell": 3, "between_sites_of": "Ta", "no_barrier": "From both sites the guest relaxed to within 1 Å of one place, so it makes no hop between them.", "no_binding": "The guest's places with and without the vacancy are 2.5 Å apart, so the difference between two sites would count as binding.", "doubts": ["At the start, the guest lies over 1 Å from its place in the hop of the host's own atom."], "substitution_energy_eV": {"r²SCAN": 1.67, "PBEsol": 1.3, "RPBE": 1.5}, "barrier_of_the_host's_own_atom_eV": {"r²SCAN": 1.41, "PBEsol": 1.34, "RPBE": 1.25}, "vacancy's_formation_energy_with_no_guest_eV": {"r²SCAN": 2.66, "PBEsol": 2.61, "RPBE": 2.42}, "in_r²SCAN": {"with_no_vacancy": {"distance_from_the_site_Å": 0.8, "neighbours": {"Si": {"count": 1, "shortest_Å": 2.35, "mean_Å": 2.35}, "Ta": {"count": 4, "shortest_Å": 2.61, "mean_Å": 2.69}, "W": {"count": 3, "shortest_Å": 2.62, "mean_Å": 2.64}}, "charge_e": -1.29, "volume_Å³": 16.8, "moment_μB": 0.0}, "at_the_start": {"neighbours": {"Ta": {"count": 1, "shortest_Å": 2.45, "mean_Å": 2.45}, "W": {"count": 4, "shortest_Å": 2.42, "mean_Å": 2.49}}, "charge_e": -0.98, "volume_Å³": 17.9, "moment_μB": 0.0, "atoms_near": "W -0.85 -1.58 -1.63; Ta -0.60 1.66 -1.69; W 2.25 1.05 0.08; W -0.07 2.13 1.30; W 1.64 -0.57 -1.89; Si 0.04 0.02 2.77; Si -0.84 -2.92 0.63; Ta -3.07 0.12 -1.12; Si -2.42 2.36 0.05; Si -2.04 1.24 2.55; W 1.56 -3.06 -0.83; Si 1.20 3.30 -0.77"}}}], "run_times": ["r²SCAN relaxations and elastic bands in our DFT code, for a hop into a vacancy, 6 runs (99 atoms): 25 to 50 s each on one H100.", "searches for lower electronic states, and single points in r²SCAN, PBEsol and RPBE, in our DFT code, 6 runs (99 to 100 atoms): 38 to 137 s each on one H200.", "a search for paths on the learned potential PET-MAD-S 1.6, 4 runs (99 atoms): 40 to 537 s each on 4 vCPUs (Intel Xeon).", "searches for lower electronic states, and single points in r²SCAN, PBEsol and RPBE, in our DFT code, 9 runs (99 to 100 atoms): 43 to 123 s each on one H100.", "r²SCAN relaxations in our DFT code, of a guest on the host's site, 4 runs (100 atoms): 269 to 415 s each on 8 vCPUs (AMD EPYC 9755).", "r²SCAN relaxations and elastic bands in our DFT code, for a hop into a vacancy, 2 runs (99 atoms): 36 to 38 s each on one H200.", "r²SCAN relaxation of an element's crystal in our DFT code, 3 runs (1 to 4 atoms): 9 to 27 s each on 8 vCPUs (AMD EPYC).", "PBEsol relaxation of an element's crystal in our DFT code, 3 runs (1 to 4 atoms): 7 to 21 s each on 8 vCPUs (AMD EPYC).", "RPBE relaxation of an element's crystal in our DFT code, 3 runs (1 to 4 atoms): 8 to 36 s each on 8 vCPUs (AMD EPYC)."]}